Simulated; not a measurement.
{"formula": "FeCuSb2", "space_group": "P-3m1", "property": "magnetic ordering temperature, exchange couplings and magnons", "method": {"name": "r²SCAN linear response, with a classical Monte Carlo", "program": "The DFT code and UppASD 6.0.2"}, "notes": ["The spins are turned slightly, with all the electrons free to relax, and the energy is mapped on E = −Σ J e·e over pairs of unit vectors, so a positive J favours parallel spins.", "The model leaves out anisotropy, which can hold a collinear order against a small gain.", "The Curie–Weiss temperature is much rougher than an ordering temperature, and can have the wrong sign where couplings compete.", "A coupling's neighbours are the number of such pairs that an atom of its first site has, on average.", "The values leave out spin–orbit coupling.", "The remaining notes are on the crystal's structure and ground state.", "r²SCAN puts the magnetic metals Cr, Fe and Co too low in energy beside many of their compounds, so one that has been made can seem unstable, most of all where that element is among its competing phases.", "r²SCAN can give a metal moments that are too large, or that the real one lacks, and can choose the wrong order."], "caution": "Some of these results are doubtful; see the notes after them.", "structure": {"cell": {"a": 4.151, "c": 5.18}, "sites": [["Fe", "1a", 0, 0, 0], ["Cu", "1b", 0, 0, 0.5], ["Sb", "2d", "1/3", "2/3", 0.2342]], "relaxed_in": "r²SCAN", "starting_structure": "a calculated one from the Alexandria database"}, "values": {"neel_temperature_K": null, "mean_field_temperature_K": null, "curie_weiss_temperature_K": 47, "model_keeps_the_order": false, "magnon_bandwidth_meV": null, "mean_spins_with_what_they_induce_μB": {"Fe": 2.57}, "chief_couplings": [{"pair": "Fe–Fe", "distance_Å": 4.15, "neighbours": 4, "spins": "opposed", "J_meV": -3.6}, {"pair": "Fe–Fe", "distance_Å": 4.15, "neighbours": 2, "spins": "parallel", "J_meV": 0.79}, {"pair": "Fe–Fe", "distance_Å": 5.18, "neighbours": 2, "spins": "opposed", "J_meV": 3.05}, {"pair": "Fe–Fe", "distance_Å": 6.64, "neighbours": 4, "spins": "parallel", "J_meV": 1.51}, {"pair": "Fe–Fe", "distance_Å": 6.64, "neighbours": 4, "spins": "opposed", "J_meV": -0.46}, {"pair": "Fe–Fe", "distance_Å": 6.64, "neighbours": 4, "spins": "parallel", "J_meV": 0.14}, {"pair": "Fe–Fe", "distance_Å": 7.19, "neighbours": 2, "spins": "parallel", "J_meV": 3.34}, {"pair": "Fe–Fe", "distance_Å": 7.19, "neighbours": 4, "spins": "opposed", "J_meV": 1.2}, {"pair": "Fe–Fe", "distance_Å": 8.3, "neighbours": 4, "spins": "parallel", "J_meV": 1.56}, {"pair": "Fe–Fe", "distance_Å": 8.3, "neighbours": 2, "spins": "parallel", "J_meV": 0.68}, {"pair": "Fe–Fe", "distance_Å": 8.86, "neighbours": 6, "spins": "33% opposed", "J_meV": 1.85}, {"pair": "Fe–Fe", "distance_Å": 8.86, "neighbours": 6, "spins": "33% opposed", "J_meV": -1.78}, {"pair": "Fe–Fe", "distance_Å": 9.78, "neighbours": 8, "spins": "opposed", "J_meV": -1.11}, {"pair": "Fe–Fe", "distance_Å": 9.78, "neighbours": 4, "spins": "opposed", "J_meV": -0.66}]}, "ground_state": {"method": "r²SCAN", "program": "dft", "energy_above_hull_meV_per_atom": 90, "magnetic_order": "antiferromagnetic"}, "notes_on_the_results": {"notes": ["With all its spins parallel, the crystal lies 36 meV per spin above this order in r²SCAN, which is far more than in the model. So its spins don't follow the model, and none of these values can be relied on.", "In this calculation it is a metal.", "All of one atom's couplings add up to: Fe +40.2 meV. In such a sum each counts as positive where it favours this order. The model fades them out between 12 and 24 Å, and each sum is of the faded ones, though the chief couplings are given whole. Couplings that aren't listed change these sums markedly. Pairs that the crystal's symmetry relates have different couplings in this order, which no Heisenberg model on a rigid lattice would give. One cause may be that the order strains the cell, so that the pairs' lengths differ from those listed by up to 0.06 Å. The couplings are therefore averaged for all but the magnons, and then add up to: Fe +14.3 meV. In the model, parallel spins lie 1.1 meV per spin above this order, with the structure held.", "Cooled in UppASD, the model ends in a spiral or canted state, 2.9 meV per spin below this order. That gain is 29.1% of the cooled state's energy. In that state the Fe–Fe pairs at 7.19 Å that are opposed in this order have a mean cosine of +1.00, and the Fe–Fe pairs at 8.86 Å that are opposed in this order have a mean cosine of +1.00.", "In a classical Monte Carlo (UppASD) the cooled state orders at 54 K, against 78 K in mean field. Since that state isn't the collinear order that was calculated, neither of its temperatures is given as a value. Couplings from small turns may not hold so far from the calculated order, so they suggest only that turning some spins would lower it. In one direction its order has next to no stiffness, since its layers or chains are hardly coupled or since couplings cancel, and a lone layer or chain of such spins never quite orders. So the Monte Carlo's figure is only an estimate: the temperature at which the order spreads across the finite sample that was simulated, or across one of its layers. Whether and where the real crystal orders would depend on its anisotropy and on quantum fluctuations, which are left out.", "The response is on a k-mesh of 576 points, with a smearing of 0.1 eV.", "A metal's distant couplings converge slowly. In our test on 142 metals of up to 16 atoms, by the force theorem, a k-mesh 1.5 times as fine, with the couplings faded out by 36 Å, changed the mean-field temperature by a median 1%. It changed those stiffnesses and magnon speeds that we would give as values by a median 3%, and one in ten by over 14%, and it reversed the order's stability against small turns in 9 of the metals.", "The remaining notes are on the crystal's structure and ground state.", "In its magnetic order, a distortion strains the crystal by up to 0.7% and shifts atoms by up to 0.02 Å, which is averaged out in the structure that is given."]}, "run_times": {"this_property": ["r²SCAN single point (8 atoms, 108 k-points, spin-polarised, light settings): 18 s on 4 vCPUs (Intel Xeon).", "r²SCAN single point with exchange couplings (8 atoms, 576 k-points, spin-polarised): 8.3 min on 16 vCPUs (Intel Xeon).", "UppASD, classical Heisenberg Monte Carlo temperature scan with the model's ground state and spin waves (2 spins and 758 couplings per cell, supercells of some thousands of spins): 17 min on 2 vCPUs (Intel Xeon).", "Together these used 2.8 vCPU-hours."]}}